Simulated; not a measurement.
{"material": "amorphous Hf₅₉Al₄₁ oxynitride with 46% N", "nominal_atomic_percent": {"Al": 16.67, "Hf": 23.99, "N": 27.3, "O": 32.04}, "how_its_cells_were_made": "The learned potential PET-MAD-S 1.6 cooled 6 melts of about 98 atoms (starting temperature 4300 to 4500 K) at 95 to 99 K/ps, with its pressure corrected to DFT's, to 45% of their starting temperature, and then to 300 K in a few ps. VASP, in r²SCAN+rVV10 without spin, then relaxed each glass's atoms and volume at 0 K. Springs kept the hot anions from pairing. So fast a quench leaves more disorder than a real glass has, and the composition may really crystallise or unmix.", "cell": "Number 1 of 6. One cell's values scatter about the glass's.", "atoms_in_the_cell": {"Al": 16, "Hf": 23, "N": 26, "O": 31}, "structure": {"method": "A learned potential's quench, last relaxed in r²SCAN+rVV10 by our DFT code.", "cubic_cell_side_angstrom": 10.548, "positions_angstrom": {"Al": [[1.32, 9.07, 1.42], [2.08, 6.46, 0.4], [7.01, 1.9, 10.02], [7.07, 3.63, 1.95], [10.44, 5.24, 7.44], [2.14, 7.5, 3.12], [4.99, 5.72, 5.46], [1.55, 1.31, 0.42], [2.45, 10.33, 8.51], [9.9, 0.64, 9.01], [4.36, 5.07, 2.66], [3.5, 9.51, 3.97], [9.47, 3.98, 4.51], [3.08, 5.7, 8.06], [4.09, 7.86, 9.16], [6.91, 3.26, 4.47]], "Hf": [[9.81, 3.9, 10.24], [7.65, 1.23, 6.56], [9.45, 1.25, 1.82], [5.5, 3.75, 7.45], [5.41, 0.1, 8.56], [4.02, 1.33, 5.35], [1.59, 7.78, 6.48], [2.06, 2.7, 7.98], [0.56, 0.45, 5.6], [4.88, 4.7, 10.42], [6.34, 8.77, 5.9], [9.38, 9.05, 3.63], [4.52, 9.79, 1.06], [1.42, 4.16, 1.96], [7.57, 6.33, 1.85], [4.26, 2.16, 2.27], [2.27, 3.97, 5.13], [7.78, 6.07, 5.18], [6.82, 0.41, 3.45], [7.61, 9.29, 0.28], [10.1, 7.42, 9.74], [9.08, 9.02, 7.21], [7.27, 6.53, 8.78]], "N": [[3.07, 2.59, 3.82], [0.48, 2.65, 1.13], [8.18, 7.23, 0.1], [6.19, 0.24, 10.41], [7.76, 7.36, 6.87], [1.27, 1.1, 9.15], [6.27, 4.84, 8.99], [3.51, 6.23, 9.85], [8.88, 1.77, 10.21], [6.46, 2.01, 8.18], [7.78, 9.8, 4.92], [8.44, 9.97, 2.01], [5.71, 5.64, 1.54], [4.82, 0.3, 2.94], [6.09, 1.65, 5.12], [7.74, 2.05, 2.66], [9.57, 0.57, 7.12], [0.62, 5.3, 0.48], [6.94, 9.97, 7.45], [3.74, 9.6, 9.6], [2.99, 8.91, 2.26], [8.01, 4.67, 3.51], [9.31, 9.34, 9.29], [1.26, 8.01, 10.53], [1.69, 5.35, 6.83], [6.41, 4.55, 5.77]], "O": [[5.57, 3.62, 3.11], [8.26, 4.51, 0.88], [4.51, 5.65, 7.09], [9.52, 5.16, 5.89], [6.05, 8.55, 1.4], [2.4, 0.12, 4.74], [1.52, 9.68, 7.17], [3.1, 7.61, 7.7], [3.72, 3.12, 6.38], [10.51, 7.31, 7.68], [3.59, 0.9, 7.56], [2.63, 7.88, 4.73], [3.56, 3.81, 8.83], [9.25, 5.51, 8.84], [4.66, 9.71, 5.36], [3.45, 3.96, 1.42], [0.59, 4.2, 3.86], [8.58, 2.68, 5.29], [5.97, 2.91, 0.59], [10.2, 0.5, 3.81], [3.24, 1.17, 0.83], [0.5, 8.13, 2.78], [0.59, 0.05, 1.18], [5.89, 7.06, 4.81], [3.73, 5.28, 4.33], [8.31, 7.32, 3.54], [5.84, 7.94, 8.98], [0.32, 3.67, 8.44], [1.29, 2.33, 6.11], [2.61, 6.11, 2.18], [10.42, 8.86, 5.5]]}}, "density": {"method": "The volume that VASP's r²SCAN+rVV10 gave after the learned potential's quench.", "known_error": "It was 4% from the measured density (root mean square) in 45 oxide glasses and dense films.", "g_per_cm3": 7.64}, "thermal_conductivity": {"method": "Calculated by the harmonic theory of Allen and Feldman, in r²SCAN+rVV10 without spin, by our plane-wave PAW DFT code. That relaxed the cell's atoms again at its volume, to 0.003 eV/Å, and found its force constants by perturbation theory, at 500 eV and Γ. They were interpolated to 4×4×4 wavevectors, with the long-ranged forces of the Born charges. A mode's diffusivity sums its couplings to the others by the heat flux, and we gave that sum's delta function a Gaussian's standard deviation of 1.4 meV, which is four spacings of the lower half of the modes. The modes have Bose–Einstein statistics, and the structure is frozen at every temperature. Anharmonicity, the long free paths of sound waves, any electrons' heat and a film's interfaces are left out.", "known_error": "It usually reads low, and it failed its check on films. For about 55 bulk oxide glasses at room temperature, it gave a median 0.8 of the measured value, and 0.65 to 1.1 for eight in ten. About a quarter of those were measured as diffusivities, which we multiplied by our own heat capacities. For 19 oxide and nitride films the median was 0.8 too, but that range was 0.5 to 1.6, and it predicted the changes between one laboratory's films no better than assuming none. In–Zn and In–Ga–Zn oxides read 0.45 to 0.75, and no oxide of Hf or Zr could be checked. Other temperatures are nearly unchecked, and the cold values can be much lower still, as Si₃N₄'s was at 100 K.", "at_300_k_w_per_m_k": 0.774, "along_x_y_and_z_at_300_k_w_per_m_k": [0.743, 0.77, 0.809], "by_temperature_w_per_m_k": {"100 K": 0.334, "150 K": 0.483, "200 K": 0.606, "250 K": 0.702, "300 K": 0.774, "400 K": 0.87, "500 K": 0.925, "600 K": 0.959}}, "dielectric_response": {"method": "Perturbation theory in r²SCAN+rVV10 by our DFT code, on a shifted 2×2×2 mesh, with the ions' part from the harmonic modes at Γ. One soft mode can dominate that part in a cell.", "known_error": "These weren't themselves checked against measurements. In 356 oxide cells both constants were a median 2% above those of a method in VASP, whose static constant erred by about 25% against measured oxides. That one was 1.6 to 1.8 times too high for five of nine films with much La or Zr, and only 0.4 to 0.6 of the four highest measured constants, those of Nb₂O₅, SrTa₂O₆, LaLuO₃ and a bismuth borate.", "electronic_dielectric_constant": 4.96, "static_dielectric_constant": 19.9, "mean_born_charges_e": {"Al": 2.87, "Hf": 4.73, "N": -3.01, "O": -2.47}}, "run_times": ["r²SCAN+rVV10 relaxation, perturbation theory with a field and Allen–Feldman sums in our DFT code (96 atoms): 603 s on 16 vCPUs (AMD EPYC)."]}